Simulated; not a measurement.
{"formula": "Rb2Co(SO4)2·6H2O", "space_group": "P2_1/c", "property": "magnetic ordering temperature, exchange couplings and magnons", "method": {"name": "r²SCAN+U (U = 2.3 eV on Co) fit to collinear orders' energies, with a classical Monte Carlo", "program": "The DFT code and UppASD 6.0.2", "known_error": "On oxides and fluorides with a U it was mostly too low, and came within a quarter of the measured ordering temperature for 7 of 9 in our first test but only 1 of 11 in a second, where it gave 0.1 to 2 times the measured one, and it was far too high for a ferromagnetic iodide."}, "notes": ["These values belong to the calculated collinear order, which may well not be the real one, and another order would have others.", "The couplings are from the energies of collinear orders, with the relaxed crystal held. 13 runs were made, in cells of up to 124 atoms. The k-meshes have 6 to 12 points.", "The model leaves out anisotropy, which can hold a collinear order against a small gain.", "The Curie–Weiss temperature is much rougher than an ordering temperature, and can have the wrong sign where couplings compete.", "A coupling's neighbours are the number of such pairs that an atom of its first site has, on average.", "With the same couplings, quantum spins S would have mean-field and Curie–Weiss temperatures (S + 1)/S times as large as these classical ones.", "With a U the couplings and magnons may still be too strong. Classical spins order too low, which can hide that in the temperature.", "The remaining notes are on the crystal's structure and ground state.", "In our tests on oxides, the gap in r²SCAN with a U missed measured ones by 0.5 eV on average, and was about as often too wide as too narrow.", "r²SCAN+U can choose the wrong magnetic order, or give one to a crystal that really has none."], "caution": "Some of these results are doubtful; see the notes after them.", "values": {"curie_temperature_K": null, "mean_field_temperature_K": null, "curie_weiss_temperature_K": 0.048, "model_keeps_the_order": false, "magnon_bandwidth_meV": null, "mean_spins_with_what_they_induce_μB": {"Co": 3.0}, "chief_couplings": [{"pair": "Co–Co", "distance_Å": 6.25, "neighbours": 2, "J_meV": 0.01}, {"pair": "Co–Co", "distance_Å": 7.7, "neighbours": 4, "J_meV": 0.0}, {"pair": "Co–Co", "distance_Å": 9.11, "neighbours": 4, "J_meV": 0.0}, {"pair": "Co–Co", "distance_Å": 9.16, "neighbours": 2, "J_meV": 0.0}]}, "structure": {"cell": {"a": 6.246, "b": 12.376, "c": 9.16, "beta": 105.53}, "sites": [["Rb", "4e", 0.3434, 0.1531, 0.6322], ["Co", "2a", 0, 0, 0], ["H", "4e", 0.0175, 0.6881, 0.649], ["H", "4e", 0.078, 0.5979, 0.7738], ["H", "4e", 0.0859, 0.1256, 0.2473], ["H", "4e", 0.3169, 0.0912, 0.2194], ["H", "4e", 0.3256, 0.644, 0.5259], ["H", "4e", 0.3372, 0.5622, 0.3985], ["S", "4e", 0.2734, 0.6369, 0.0952], ["O", "4e", 0.0168, 0.1134, 0.8286], ["O", "4e", 0.0605, 0.6752, 0.121], ["O", "4e", 0.1631, 0.1123, 0.1691], ["O", "4e", 0.2306, 0.5722, 0.9549], ["O", "4e", 0.2982, 0.5681, 0.4951], ["O", "4e", 0.3935, 0.5683, 0.2247], ["O", "4e", 0.4157, 0.7312, 0.0856]], "relaxed_in": "r²SCAN+U (U = 2.3 eV on Co)", "starting_structure": "a measured one from the Crystallography Open Database"}, "ground_state": {"method": "r²SCAN+U", "program": "dft", "energy_above_hull_meV_per_atom": 0, "magnetic_order": "ferromagnetic", "kind_of_order_is_decided_in_this_method": false}, "notes_on_the_results": {"notes": ["They are fitted to E = −Σ J e·e over pairs of unit vectors, so a positive J favours parallel spins. There are 4 couplings, out to 9.2 Å, which take in those of longer bonds. The fit misses the energies by 0.00 meV per spin, where those energies span 0.04 meV per spin.", "All of one atom's couplings add up to: Co +0.01 meV.", "Cooled in UppASD, the model ends in another collinear order, 0.01 meV per spin below this order. That gain is 68.7% of the cooled state's energy. In that state the Co–Co pairs at 7.70 Å that are parallel in this order have a mean cosine of −1.00, and the Co–Co pairs at 9.11 Å that are parallel in this order have a mean cosine of −1.00.", "In a classical Monte Carlo (UppASD) the cooled state orders at 0.09 K, against 0.15 K in mean field. Since that state isn't the collinear order that was calculated, neither of its temperatures is given as a value.", "The remaining notes are on the crystal's structure and ground state.", "The magnetic order is undecided, since the lowest states are too close to rank with confidence."]}, "run_times": {"this_property": ["r²SCAN+U single point, 13 runs (spin-polarised): from 17 s (62 atoms, 12 k-points) to 3.2 min (124 atoms, 10 k-points) on 16 vCPUs, summing to 10 min.", "UppASD, classical Heisenberg Monte Carlo temperature scan with the model's ground state (2 spins and 12 couplings per cell, supercells of some thousands of spins): 24 s on 16 vCPUs (Intel Xeon).", "Together these used 2.8 vCPU-hours."]}}